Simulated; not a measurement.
{"material": "amorphous SiO₂/largely crystalline HfO₂ with an oxide layer of 75% Mg and 25% V", "family": "dipole layers between amorphous silica and largely crystalline hafnia", "design": {"dopant": "V", "codopant": "Mg", "share": 75}, "added_cations_1e14_per_cm2": {"Mg": 5.44, "V": 1.81}, "method": "Learned potentials made this structure. NEP89 quenched the two films, and PET-MAD relaxed them, and then, with every mass set to 25 u, melted the middle of the stack at 5000 K, held it at 3200 K for 4.5 ps, cooled it to 1400 K in 9 ps and then to 100 K, and relaxed it. r²SCAN at 500 eV (PAW, Γ point, dipole correction) then relaxed it for up to 12 steps, towards 0.12 eV/Å. Atoms tagged 0 stayed where the potentials put them, and those tagged 2 moved as one body. The undoped stacks' and crystalline oxides' values were calculated beforehand in the DFT code, with the same PAW files. A threshold shift is the vacuum step of a blank, which is the same stack with a layer of HfO₂, less this stack's.", "check_against_measurements": "This method missed its check: for six elements, differences between mean shifts were 0.32 V off, where 0.25 was allowed and predicting no change gives 0.44. That supports a large change's direction, and not its size. The other quantities are unchecked. No measured shift was compared for V.", "limits": "There is no silicon channel, gate metal or fixed charge, and the layer was put at the interface by hand. The potentials have no explicit long-range electrostatics. PET-MAD's energies favour large dipoles more than r²SCAN's do, so it probably exaggerates differences between layers. The slab's free faces can set its gap. The melt's height is fixed by an assumed volume for each oxide, which the added thickness mostly repeats.", "note": "This is one small glass. Its step scatters from glass to glass by 0.6 to 1.2 V, depending on the layer, so only the mean of many is a prediction. A state's shares are as the DFT code divides it among the atoms, and another division would give other shares.", "zero_of_the_shifts": "The blank only adds HfO₂ to HfO₂, which should shift nothing, yet its vacuum step lies 0.26 ± 0.05 V from that of the stack with no layer, for an unknown cause. So the zero of these shifts is unsure by about that much, and those from the blank were mostly more negative than the measured ones.", "threshold_shift_of_all_cells_V": {"mean": -0.298, "standard_error": 0.081, "cells": 127, "mean_from_the_stack_with_no_layer": -0.029}, "r2SCAN": {"vacuum_step_hafnia_less_silica_eV": -1.388, "slab_gap_eV": 2.467, "highest_filled_state_shares": {"O": 0.94, "Si": 0.04, "Hf": 0.01, "Mg": 0.01, "V": 0.01}, "lowest_empty_state_shares": {"O": 0.28, "Si": 0.0, "Hf": 0.03, "Mg": 0.01, "V": 0.68}, "threshold_shift_V": -0.998, "largest_force_left_eV_per_angstrom": 0.08, "dopants": {"Mg": {"effective_coordination_number": 3.93, "oxygen_bond_angstrom": 1.984, "share_of_its_oxygens_on_Si": 0.53, "share_of_its_oxygens_on_Hf": 0.42}, "V": {"effective_coordination_number": 3.82, "oxygen_bond_angstrom": 1.702, "share_of_its_oxygens_on_Si": 0.12, "share_of_its_oxygens_on_Hf": 0.5}}, "Si_O_Si_bridges": 41, "oxygens_on_one_Si": 14, "O_O_bonds": 0}, "structure_from_the_learned_potentials": {"cell_angstrom": [10.5, 10.5, 29.0], "elements": "O Si Si Si O O O Si O O O Si Si O Si O Si Si Si O Si O O Si O O O Si Si O O O O O Si O O Si O O Si O O O O Si O O Si O O O O Si O Si O O O Si Si O O Si O O O O O O O O Hf O O Hf O O O O Hf O O Hf Hf O Hf O O O Hf O Hf O O O O O Hf O Hf O O O Hf O O Hf O O Hf Hf O O Hf O O O O Hf Hf O O O O Hf O Hf O O Hf O O O Hf O O O Hf O Hf O O Hf Mg O O Mg O O Mg O Mg O O O V O Mg Mg O V O", "tags": "1110001111100100011011100101100111000101100000110010101100000111001000012121221112122112221111122121211122121111212222112211112222121122222211211111111111111111111", "positions_angstrom": [[0.167, 5.364, 13.018], [10.212, 4.067, 13.774], [6.299, 7.502, 9.371], [1.159, 3.825, 6.164], [6.919, 7.622, 6.18], [6.469, 1.469, 6.401], [10.364, 4.599, 10.294], [9.22, 3.801, 11.171], [1.057, 8.274, 12.039], [9.503, 0.603, 10.395], [3.44, 9.201, 11.542], [8.874, 3.632, 6.49], [10.361, 4.846, 8.665], [6.604, 6.419, 13.343], [3.841, 4.795, 5.968], [1.033, 4.197, 7.751], [7.846, 0.888, 7.079], [8.123, 1.434, 10.034], [5.18, 2.193, 11.003], [4.77, 3.497, 5.569], [7.419, 6.23, 11.907], [1.798, 0.131, 13.263], [6.414, 2.96, 14.367], [8.081, 8.376, 7.064], [1.217, 0.791, 8.401], [8.049, 4.759, 11.732], [1.856, 8.238, 7.582], [4.918, 3.128, 13.968], [0.356, 0.036, 9.599], [8.982, 2.022, 6.783], [10.392, 9.069, 9.033], [4.51, 7.078, 14.953], [5.531, 8.728, 10.094], [8.553, 7.366, 12.01], [2.26, 1.358, 7.298], [3.602, 4.779, 7.567], [3.718, 9.927, 8.791], [1.897, 9.599, 11.999], [2.317, 4.683, 5.376], [8.708, 2.923, 9.917], [5.726, 8.574, 18.824], [7.567, 8.204, 8.623], [1.594, 2.268, 6.149], [10.159, 4.002, 5.538], [4.715, 6.122, 5.646], [6.066, 3.047, 6.452], [0.854, 3.043, 14.33], [6.799, 1.774, 10.934], [0.318, 7.854, 8.057], [0.245, 6.421, 8.831], [1.44, 0.049, 10.754], [8.157, 9.908, 6.522], [6.344, 5.473, 15.872], [4.162, 3.597, 8.509], [9.716, 2.969, 12.49], [4.292, 9.757, 10.292], [7.372, 3.883, 5.928], [3.384, 2.216, 8.11], [7.768, 0.681, 8.664], [3.17, 9.232, 7.415], [5.41, 7.195, 6.656], [4.483, 3.436, 10.118], [6.554, 6.446, 10.559], [5.517, 5.904, 14.51], [5.585, 6.609, 8.171], [2.811, 0.039, 6.522], [4.575, 0.793, 10.575], [9.612, 7.793, 6.936], [8.996, 4.578, 7.812], [4.389, 8.449, 6.724], [5.712, 3.369, 8.024], [4.242, 9.921, 15.558], [4.33, 0.02, 23.196], [7.957, 6.35, 17.73], [5.803, 0.021, 21.811], [6.352, 1.511, 18.149], [3.038, 8.778, 23.568], [8.323, 7.02, 21.616], [9.052, 4.312, 14.884], [9.768, 4.988, 19.408], [2.698, 6.951, 15.738], [8.326, 3.52, 21.618], [7.72, 3.183, 17.618], [4.33, 3.521, 23.198], [6.914, 5.274, 22.102], [1.934, 8.694, 20.062], [2.744, 10.482, 19.511], [5.798, 7.022, 21.809], [0.231, 1.77, 23.619], [0.231, 8.772, 23.621], [10.287, 1.04, 16.871], [1.876, 5.276, 19.973], [8.361, 3.452, 19.493], [7.145, 5.192, 19.891], [4.454, 5.28, 19.416], [3.077, 0.022, 21.61], [5.478, 8.77, 23.624], [4.597, 4.736, 13.892], [9.582, 3.52, 23.199], [10.167, 9.481, 16.493], [1.664, 5.275, 22.097], [9.921, 2.23, 19.804], [5.365, 3.364, 18.094], [4.288, 8.938, 19.491], [1.668, 1.773, 22.095], [0.546, 7.024, 21.806], [9.313, 1.449, 15.266], [6.918, 1.771, 22.104], [4.406, 1.224, 19.0], [2.628, 3.554, 18.008], [9.589, 10.488, 19.683], [0.852, 3.607, 19.164], [5.802, 3.522, 21.812], [9.624, 8.528, 19.526], [1.667, 8.773, 22.094], [0.551, 0.023, 21.805], [0.229, 5.272, 23.621], [5.476, 5.272, 23.624], [1.636, 1.133, 16.066], [3.871, 3.283, 19.477], [9.58, 7.022, 23.198], [8.328, 0.015, 21.618], [7.029, 1.919, 20.007], [6.342, 1.133, 16.115], [1.433, 8.179, 14.894], [3.175, 6.947, 19.442], [3.075, 3.523, 21.614], [9.585, 0.019, 23.198], [8.289, 5.274, 23.572], [8.291, 1.773, 23.573], [2.038, 3.204, 15.981], [3.035, 5.277, 23.568], [8.537, 0.587, 18.154], [5.315, 7.194, 18.084], [6.916, 8.772, 22.102], [3.071, 7.031, 21.612], [0.55, 3.524, 21.806], [3.039, 1.774, 23.567], [4.327, 7.023, 23.197], [5.479, 1.771, 23.624], [6.114, 5.321, 18.016], [2.516, 7.239, 17.647], [8.289, 8.771, 23.574], [8.694, 6.826, 19.503], [10.47, 6.811, 11.861], [6.095, 9.761, 17.753], [2.081, 5.153, 15.655], [8.345, 5.852, 15.829], [6.954, 8.407, 19.867], [6.77, 9.225, 14.776], [8.073, 8.431, 13.579], [9.68, 9.699, 13.803], [2.945, 0.597, 14.724], [0.835, 0.191, 18.701], [2.102, 1.994, 20.023], [0.285, 3.058, 17.311], [10.282, 8.687, 15.038], [4.682, 2.489, 12.489], [0.043, 1.169, 13.686], [7.891, 2.762, 15.482], [3.716, 2.479, 14.926], [5.862, 10.009, 15.915], [9.121, 7.42, 14.993]]}, "structure_after_r2SCAN": {"cell_angstrom": [10.5, 10.5, 29.0], "elements": "O Si Si Si O O O Si O O O Si Si O Si O Si Si Si O Si O O Si O O O Si Si O O O O O Si O O Si O O Si O O O O Si O O Si O O O O Si O Si O O O Si Si O O Si O O O O O O O O Hf O O Hf O O O O Hf O O Hf Hf O Hf O O O Hf O Hf O O O O O Hf O Hf O O O Hf O O Hf O O Hf Hf O O Hf O O O O Hf Hf O O O O Hf O Hf O O Hf O O O Hf O O O Hf O Hf O O Hf Mg O O Mg O O Mg O Mg O O O V O Mg Mg O V O", "tags": "1110001111100100011011100101100111000101100000110010101100000111001000012121221112122112221111122121211122121111212222112211112222121122222211211111111111111111111", "positions_angstrom": [[0.582, 5.28, 12.875], [10.685, 3.985, 13.657], [6.344, 7.456, 9.369], [1.159, 3.825, 6.164], [6.919, 7.622, 6.18], [6.469, 1.469, 6.401], [10.476, 4.616, 10.286], [9.409, 3.721, 11.165], [1.217, 8.171, 12.02], [9.528, 0.532, 10.409], [3.56, 9.121, 11.459], [8.874, 3.632, 6.49], [10.361, 4.846, 8.665], [7.007, 6.394, 13.303], [3.841, 4.795, 5.968], [1.033, 4.197, 7.751], [7.846, 0.888, 7.079], [8.21, 1.423, 10.008], [5.275, 2.201, 10.949], [4.77, 3.497, 5.569], [7.679, 6.163, 11.815], [2.154, 0.027, 13.223], [6.9, 2.784, 14.155], [8.081, 8.376, 7.064], [1.217, 0.791, 8.401], [8.204, 4.645, 11.693], [1.856, 8.238, 7.582], [5.38, 3.041, 13.913], [0.394, 0.009, 9.614], [8.982, 2.022, 6.783], [10.392, 9.069, 9.033], [5.053, 6.988, 15.027], [5.599, 8.701, 10.057], [8.879, 7.229, 11.798], [2.26, 1.358, 7.298], [3.602, 4.779, 7.567], [3.718, 9.927, 8.791], [2.05, 9.504, 11.959], [2.317, 4.683, 5.376], [8.928, 2.857, 9.885], [6.495, 8.406, 18.703], [7.567, 8.204, 8.623], [1.594, 2.268, 6.149], [10.159, 4.002, 5.538], [4.715, 6.122, 5.646], [6.066, 3.047, 6.452], [1.355, 2.97, 14.165], [6.899, 1.85, 10.864], [0.318, 7.854, 8.057], [0.245, 6.421, 8.831], [1.471, -0.011, 10.781], [8.157, 9.908, 6.522], [6.96, 5.348, 15.799], [4.162, 3.597, 8.509], [10.034, 2.909, 12.428], [4.387, 9.744, 10.241], [7.372, 3.883, 5.928], [3.384, 2.216, 8.11], [7.768, 0.681, 8.664], [3.17, 9.232, 7.415], [5.41, 7.195, 6.656], [4.49, 3.425, 10.112], [6.695, 6.415, 10.549], [6.037, 5.822, 14.522], [5.585, 6.609, 8.171], [2.811, 0.039, 6.522], [4.7, 0.769, 10.565], [9.612, 7.793, 6.936], [8.996, 4.578, 7.812], [4.389, 8.449, 6.724], [5.712, 3.369, 8.024], [4.806, 9.898, 15.478], [5.162, -0.177, 23.074], [8.68, 6.179, 17.616], [6.635, -0.176, 21.689], [7.094, 1.319, 18.053], [3.87, 8.58, 23.446], [9.155, 6.822, 21.494], [9.559, 4.21, 14.798], [10.542, 4.814, 19.312], [3.197, 6.838, 15.674], [9.158, 3.323, 21.495], [8.446, 2.977, 17.508], [5.162, 3.323, 23.076], [7.747, 5.076, 21.98], [2.733, 8.509, 19.946], [3.512, 10.3, 19.374], [6.63, 6.824, 21.686], [1.063, 1.573, 23.497], [1.063, 8.574, 23.499], [10.837, 0.941, 16.772], [2.703, 5.042, 19.856], [9.129, 3.256, 19.369], [7.93, 5.001, 19.782], [5.228, 5.071, 19.313], [3.909, -0.176, 21.488], [6.31, 8.572, 23.502], [5.094, 4.656, 13.94], [10.414, 3.323, 23.077], [10.688, 9.395, 16.301], [2.496, 5.078, 21.974], [10.686, 2.031, 19.692], [6.1, 3.173, 17.966], [5.072, 8.792, 19.382], [2.5, 1.575, 21.973], [1.378, 6.827, 21.684], [9.831, 1.384, 15.212], [7.75, 1.573, 21.982], [5.167, 1.037, 18.89], [3.326, 3.352, 17.845], [10.402, 10.267, 19.578], [1.604, 3.426, 19.07], [6.634, 3.324, 21.689], [10.43, 8.312, 19.412], [2.499, 8.576, 21.972], [1.384, -0.175, 21.683], [1.061, 5.075, 23.499], [6.308, 5.075, 23.502], [2.131, 1.035, 15.899], [4.593, 3.107, 19.315], [10.412, 6.824, 23.076], [9.16, -0.183, 21.496], [7.783, 1.764, 19.898], [6.99, 1.012, 16.008], [1.979, 8.092, 14.79], [3.997, 6.785, 19.321], [3.907, 3.326, 21.492], [10.417, -0.179, 23.075], [9.121, 5.076, 23.45], [9.123, 1.576, 23.451], [2.547, 3.1, 15.862], [3.867, 5.08, 23.445], [9.233, 0.371, 18.128], [6.02, 6.998, 18.049], [7.748, 8.574, 21.979], [3.903, 6.833, 21.49], [1.382, 3.326, 21.684], [3.871, 1.577, 23.445], [5.159, 6.826, 23.074], [6.311, 1.573, 23.502], [6.846, 5.123, 17.942], [3.184, 7.065, 17.591], [9.121, 8.573, 23.452], [9.482, 6.627, 19.372], [10.783, 6.624, 11.609], [6.813, 9.543, 17.563], [2.534, 5.06, 15.578], [8.958, 5.794, 15.699], [7.735, 8.243, 19.73], [7.26, 9.16, 14.549], [8.589, 8.368, 13.373], [10.116, 9.674, 13.668], [3.441, 0.477, 14.595], [1.594, -0.001, 18.548], [2.869, 1.8, 19.9], [0.907, 2.943, 17.239], [10.811, 8.626, 14.834], [4.89, 2.504, 12.459], [0.481, 1.118, 13.612], [8.371, 2.665, 15.336], [4.244, 2.362, 14.91], [6.442, 9.909, 15.767], [9.65, 7.357, 14.792]]}, "run_times": ["melt and quench of 2 cells with the learned potential PET-MAD, 64 runs (163 atoms): 3,228 to 6,364 s each on 4 vCPUs (AMD EPYC, Intel Xeon).", "r²SCAN relaxation, 128 runs (163 atoms): 107 to 753 s each on 16 vCPUs (AMD EPYC, Intel Xeon).", "HSE06 single point, 4 runs (163 atoms): 547 to 902 s each on 16 vCPUs (AMD EPYC, Intel Xeon)."]}